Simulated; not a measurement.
{"formula": "BaAcSbTe", "space_group": "R3m", "property": "electric field gradients and quadrupole couplings", "method": {"name": "r²SCAN+rVV10", "program": "dft", "known_error": "In our tests on 74 crystals, 83 quadrupole couplings of various elements lay typically 10% from the measured ones, and within 25% four times in five, though small ones can be far off."}, "notes": ["The gradients are for atoms at rest. Vzz is the tensor's principal value of largest size. A coupling is the size of eQVzz/h, for the isotope's tabulated quadrupole moment Q (Stone, IAEA, INDC(NDS)-0833, 2021).", "Spin–orbit coupling is left out, which can move the gradients at and beside Sb and Te. In our tests it moved some heavy elements' by next to nothing, and Bi's in Bi₂Se₃ by over half.", "We haven't compared a gradient at Ac with measurement, so the known error doesn't cover it.", "The remaining notes are on the crystal's structure and ground state.", "Without spin–orbit coupling, a narrow gap in r²SCAN+rVV10 of a compound of Sb, Te, Hg or Tl can be too wide as well as too narrow.", "With spin–orbit coupling a gap in r²SCAN+rVV10 is usually too narrow, so it needn't be nearer the real one than the gap without."], "structure": {"cell": {"a": 4.861, "c": 24.104}, "sites": [["Ba", "3a", 0, 0, 0], ["Ac", "3a", 0, 0, 0.4931], ["Sb", "3a", 0, 0, 0.7527], ["Te", "3a", 0, 0, 0.2429]], "relaxed_in": "r²SCAN+rVV10", "starting_structure": "a calculated one from the Alexandria database"}, "values": {"sites": {"Ba": {"Vzz_1e21_V_per_m2": -1.11, "asymmetry": 0.0, "isotope": "137Ba", "quadrupole_coupling_size_MHz": 6.34, "highest_NQR_line_MHz": 3.17}, "Ac": {"Vzz_1e21_V_per_m2": 4.0, "asymmetry": 0.0}, "Sb": {"Vzz_1e21_V_per_m2": 2.4, "asymmetry": 0.0, "Vzz_axis": "along c", "isotope": "121Sb", "quadrupole_coupling_size_MHz": 31.5, "highest_NQR_line_MHz": 9.46}, "Te": {"Vzz_1e21_V_per_m2": -2.19, "asymmetry": 0.0}}}, "ground_state": {"method": "r²SCAN+rVV10", "program": "dft", "energy_above_hull_meV_per_atom": 59, "magnetic_order": "none"}, "notes_on_the_results": {"notes": ["By Löwdin's projections, Sb's p orbital along the axis of Vzz holds 1.31 electrons, and the two across it 1.31 each on average. These counts move charge from anions to cations, so they compare only between sites with like neighbours, and to about 0.03 electron. In our tests an imbalance of under 0.2 electron followed the gradient poorly."]}, "run_times": {"this_property": ["r²SCAN+rVV10 single point with electric field gradients (4 atoms, 256 k-points): 21 s on 4 vCPUs (Intel Xeon).", "r²SCAN+rVV10 single point (4 atoms, 256 k-points): 28 s on 4 vCPUs (Intel Xeon).", "Together these used 3.3 vCPU-minutes."]}}